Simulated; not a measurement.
{"formula": "Ni3Sn4", "space_group": "C2/m", "property": "vacancy", "of": {"defect": "Sn vacancy", "site": ["Sn", "4i", 0.1722, 0, 0.8128], "charge": 0}, "method": {"name": "r²SCAN supercell, relaxed in a fixed cell", "program": "dft", "known_error": "In 25 pure metals the vacancy's energy was 0.3 eV from the measured one on average and up to 1.1 eV off; no alloy or metallic compound was checked, and of magnetic compounds only two oxides, whose O vacancies were 0.3 and 0.9 eV too high."}, "notes": ["It is in a supercell of 56 atoms that repeats every 9.6 Å.", "An element's sites are numbered in the order in which the structure lists them.", "The values leave out spin–orbit coupling.", "The remaining notes are on the crystal's structure and ground state.", "r²SCAN puts grey tin, the reference for Sn, about 0.1 eV per atom too far below white tin, the metal (against the real difference in Mehl et al., arXiv:2010.07168). So a metal's formation energy can be about 0.1 eV too high for each Sn atom, as our fit to measured intermetallics also finds, with a wide scatter. That changes its energy above the hull only where elemental Sn is a competing phase."], "caution": "Some of these results are doubtful; see the notes after them.", "structure": {"cell": {"a": 12.183, "b": 4.059, "c": 5.2, "beta": 105.06}, "sites": [["Ni", "2a", 0, 0, 0], ["Ni", "4i", 0.2154, 0, 0.3364], ["Sn", "4i", 0.1722, 0, 0.8128], ["Sn", "4i", 0.4274, 0, 0.6864]], "relaxed_in": "r²SCAN", "starting_structure": "a measured one from the Crystallography Open Database"}, "values": {"formation_energy_with_its_atom_put_in_its_element_eV": 1.68, "the_same_with_no_atom_moved_eV": 2.16, "element_as": "grey Sn (space group Fd-3m)", "change_of_net_moment_muB": 0.0}, "ground_state": {"method": "r²SCAN", "program": "dft", "energy_above_hull_meV_per_atom": 7, "magnetic_order": "none"}, "notes_on_the_results": {"notes": ["Of the sites that DFT relaxed, the cheapest is Sn1.", "Relaxing moves the nearest atoms: 5 Ni by 0.10 Å outwards on average.", "A learned potential (PET-OMat) gave DFT its first guesses, and found no other low minimum by pushing the atoms around this vacancy. Also relaxed: Sn2, 0.30 eV higher (its largest move is Sn's 0.21 Å).", "The crystal lies above a mixture that has elemental Sn, so Sn's chemical potential in it may be above the element's, which would raise the energy by as much."]}, "run_times": {"this_property": ["The learned potential PET-OMat, relaxations of a supercell with a vacancy (55 atoms, 2 defect positions): 30 s on 16 vCPUs (Intel Xeon).", "r²SCAN relaxation in a fixed cell, 3 runs (18 k-points, 4 steps): from 3.5 min (55 atoms) to 8.3 min (56 atoms) on 16 vCPUs, summing to 16 min.", "r²SCAN single point, 8 runs: from 43 s (7 atoms, 1,440 k-points) to 20 min (55 atoms, 180 k-points) on 16 vCPUs, summing to 49 min.", "r²SCAN single point (7 atoms, 144 k-points): 11 s on 4 vCPUs (AMD EPYC).", "Together these used 17 vCPU-hours.", "Its runs, timed or not, include those on the perfect crystal, but not any shared ones behind its element's energy."]}}